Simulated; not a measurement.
{"material": "Os(0001) on YTaO₄(010) (M′-fergusonite structure)", "family": "metal films on oxides and halides", "design": {"metal": "Os(0001)", "substrate": "YTaO4(010)"}, "interface": "Os(0001) on YTaO₄(010) (M′-fergusonite structure)", "metal_structure": "hcp", "model": "A clean film on a clean face, at 0 K. It is strained to a common cell with at least six of its atoms to a layer, and never to a smaller one or a multiple of that, even where the two lattices match, so it usually meets the face at many different sites. The work of adhesion is the work to part them, or twice the metal's surface energy if that is less. The contact angle follows from it by the Young–Dupré equation.", "method": "r²SCAN+rVV10 with PAW at 450 eV, in the DFT code. The learned potential PET-MAD searched for the face's reconstruction and the film's placing, and DFT relaxed the lowest that it found, with the ceramic's lower half held and the film's outer layers rigid. There is no dipole correction. Each material's crystal and surface energy, and an insulator's band edges, were calculated once beforehand, and aren't among this design's timed runs.", "check_against_measurements": {"summary": "The work of adhesion was compared with published wetting, mostly read at second hand (Harding 1970, Ogino 1973, Li 1992, Gladkikh 2015, and others). Nearly all is of liquid drops, whose works were divided by 0.78, the median ratio of the liquids' measured tensions to the calculated surface energies. On 46 pairs, changes were 0.73 J/m² off, against 0.84 for predicting none, but changes of substrate alone were no better than predicting none, and Fe, Co and Ni on silica came out about 1 J/m² too low. So the least change is supported only for a change of metal. A single contact angle, fitted to all pairs, does better, at 0.60. Pairs that reacted in the laboratory were left out, though some are allowed here, such as Ti on MgO. The angle was not scored, and the height and the barrier are unchecked. Three pairs that were found later, on Y₂O₃ and BaTiO₃, were missed by 0.4 to 0.6 J/m², and leave those figures nearly as they are. Only 16 of the listed crystals were compared, so the rest are unchecked, as are films of Sb, Bi and compounds.", "properties": {"work of adhesion": {"bar": "missed, with an error in a change of 0.73 J/m² where at most 0.45 was allowed, and 73% of signs right where 80% were needed", "least_change_taken_as_resolved": "0.8 J/m²"}}, "failed": {"a work of adhesion's change between two substrates": "an error in a change of 0.68 J/m², against a bar of 0.45 and 0.60 for predicting no change"}}, "warnings": ["There is no Hubbard U, and no spin unless the metal is a magnet, so electrons that pass to the oxide's cations are poorly described."], "work_of_adhesion_J_per_m2": 0.85, "work_to_part_J_per_m2": 0.85, "work_to_part_before_sides_relax_J_per_m2": 1.27, "work_to_part_by_PET_MAD_J_per_m2": 0.48, "given_back_as_sides_relax_J_per_m2": {"film": 0.07, "ceramic": 0.35}, "contact_angle_degrees": 140, "metal_surface_energy_J_per_m2": 3.64, "ceramic_surface_energy_mean_of_both_faces_J_per_m2": 1.03, "first_layer_above_highest_ceramic_atom_angstrom": 2.13, "first_layer_to_nearest_ceramic_atom": {"Os–O": {"least_angstrom": 2.16, "mean_angstrom": 2.71, "film_atoms": 13, "film_atoms_near_the_least": 6, "near_means_within_angstrom": 0.35}, "Os–Y": {"least_angstrom": 3.16, "mean_angstrom": 3.55, "film_atoms": 13, "film_atoms_near_the_least": 8, "near_means_within_angstrom": 0.35}, "Os–Ta": {"least_angstrom": 3.5, "mean_angstrom": 4.04, "film_atoms": 13, "film_atoms_near_the_least": 4, "near_means_within_angstrom": 0.35}}, "in_the_top_angstrom_of_a_cell_of_the_bare_face": "2 O and 1 Y", "area_angstrom2": 80.5, "film_principal_strains": [0.0117, -0.052], "angle_as_laid_between_film_shortest_in_plane_bond_and_face_shortest_repeat_degrees": 8.5, "k_mesh": [4, 2, 1], "electron_barrier_with_HSE06_edges_eV": 1.44, "ceramic_HSE06_gap_on_its_mesh_eV": 5.75, "barrier_range_over_the_middle_atoms_eV": 0.23, "barrier_definition": "The bulk's HSE06 conduction edge, lined up on the electrostatic potential at the slab's middle atoms, less the slab's r²SCAN+rVV10 Fermi level. The range is the span of those atoms' line-ups. That span is between single sites of a thin, relaxed slab, and isn't the mean's error. In 173 test designs the innermost atoms alone moved the mean by at most about 0.25 eV.", "bulk_HSE06_and_r2SCAN_edges_seconds_on_16_CPUs": 59, "crystals": ["YTaO₄ is indexed in P2/c, with a = 5.103 Å, b = 5.430 Å, c = 5.291 Å, β = 96.4°, as DFT relaxed it. It started from the Crystallography Open Database's entry 1535553, which PET-MAD relaxed first."], "structure_relaxed_by_PET_MAD": {"cell_angstrom": [[-4.72, -5.071, 0.0], [6.434, -10.141, 0.0], [0.0, 0.0, 29.749]], "elements": ["O", "O", "O", "O", "O", "O", "Y", "Y", "Y", "Ta", "Ta", "Ta", "O", "O", "O", "O", "O", "O", "O", "O", "O", "O", "O", "O", "Ta", "Ta", "Ta", "Y", "Y", "Y", "O", "O", "O", "O", "O", "O", "O", "O", "O", "O", "O", "O", "Y", "Y", "Y", "Ta", "Ta", "Ta", "O", "O", "O", "O", "O", "O", "O", "O", "O", "O", "O", "O", "Ta", "Ta", "Ta", "Y", "Y", "Y", "O", "O", "O", "O", "O", "O", "Os", "Os", "Os", "Os", "Os", "Os", "Os", "Os", "Os", "Os", "Os", "Os", "Os", "Os", "Os", "Os", "Os", "Os", "Os", "Os", "Os", "Os", "Os", "Os", "Os", "Os", "Os", "Os", "Os", "Os", "Os", "Os", "Os", "Os", "Os", "Os", "Os", "Os", "Os", "Os", "Os", "Os", "Os", "Os", "Os", "Os", "Os", "Os", "Os", "Os", "Os", "Os"], "positions_angstrom": [[-1.434, -8.698, 5.5], [-2.006, -3.627, 5.5], [3.857, -8.698, 5.5], [0.503, -6.514, 5.5], [-0.068, -1.444, 5.5], [1.075, -11.585, 5.5], [1.894, -5.071, 6.436], [-3.397, -5.071, 6.436], [2.466, -10.142, 6.436], [-0.466, -7.606, 6.614], [-1.037, -2.536, 6.614], [4.826, -7.606, 6.614], [0.927, -8.824, 7.355], [0.355, -3.753, 7.355], [1.498, -13.894, 7.355], [-1.858, -6.388, 7.354], [4.005, -11.459, 7.354], [3.434, -6.388, 7.354], [0.199, -1.368, 8.155], [1.342, -11.51, 8.155], [0.771, -6.439, 8.155], [-1.702, -8.773, 8.156], [-2.273, -3.702, 8.156], [3.59, -8.773, 8.156], [1.609, -2.535, 8.85], [2.752, -12.676, 8.85], [2.18, -7.606, 8.85], [-0.18, -10.141, 9.198], [-0.751, -5.071, 9.198], [5.112, -10.141, 9.198], [-2.448, -6.348, 10.042], [3.414, -11.418, 10.042], [2.843, -6.348, 10.042], [0.946, -3.794, 10.042], [2.089, -13.935, 10.042], [1.518, -8.864, 10.042], [-1.119, -8.864, 11.046], [-1.723, -3.804, 10.98], [4.166, -8.863, 10.978], [0.188, -6.346, 11.047], [-0.38, -1.277, 10.982], [0.793, -11.404, 10.982], [1.894, -5.068, 11.768], [-3.398, -5.091, 11.773], [2.467, -10.119, 11.775], [-0.465, -7.606, 12.214], [-1.054, -2.538, 12.139], [4.844, -7.604, 12.135], [0.979, -8.703, 12.972], [0.382, -3.686, 12.815], [1.534, -13.824, 12.89], [-1.907, -6.505, 12.969], [3.976, -11.523, 12.899], [3.41, -6.45, 12.808], [0.209, -1.286, 13.634], [1.409, -11.373, 13.642], [0.836, -6.294, 13.75], [-1.761, -8.913, 13.753], [-2.333, -3.832, 13.633], [3.591, -8.844, 13.63], [1.471, -2.653, 14.309], [2.751, -12.677, 14.268], [2.33, -7.474, 14.302], [-0.015, -9.99, 14.766], [-0.902, -5.206, 14.754], [5.108, -10.144, 14.707], [-2.341, -6.749, 15.614], [3.816, -11.807, 15.539], [3.528, -6.642, 15.475], [0.256, -3.483, 15.471], [1.694, -13.571, 15.53], [1.45, -8.463, 15.614], [-0.739, -14.46, 17.789], [-0.824, -17.129, 17.69], [-2.832, -10.16, 17.772], [-2.963, -12.965, 17.744], [-3.055, -15.629, 17.783], [-3.126, -18.411, 17.68], [-4.916, -5.869, 17.786], [-4.999, -8.604, 17.654], [-5.092, -11.36, 17.788], [-5.283, -14.058, 17.795], [-0.658, -11.73, 17.672], [-7.34, -9.758, 17.782], [-2.695, -7.369, 17.757], [-1.408, -13.045, 19.873], [-1.495, -15.804, 19.893], [-3.516, -8.756, 19.848], [-3.606, -11.509, 19.892], [-3.712, -14.236, 19.897], [-3.822, -16.976, 19.839], [0.813, -14.612, 19.876], [-5.726, -7.222, 19.847], [-5.811, -9.921, 19.868], [-5.929, -12.664, 19.921], [-1.299, -10.345, 19.879], [-1.605, -18.499, 19.835], [-3.406, -6.038, 19.909], [-0.705, -14.481, 22.093], [-0.804, -17.211, 22.093], [-2.817, -10.191, 22.093], [-2.916, -12.921, 22.093], [-3.015, -15.651, 22.093], [-3.115, -18.382, 22.093], [-4.928, -5.9, 22.093], [-5.028, -8.63, 22.093], [-5.127, -11.361, 22.093], [-5.226, -14.091, 22.093], [-0.606, -11.751, 22.093], [-7.338, -9.8, 22.093], [-2.718, -7.46, 22.093], [-1.409, -13.051, 24.249], [-1.508, -15.781, 24.249], [-3.521, -8.76, 24.249], [-3.62, -11.491, 24.249], [-3.719, -14.221, 24.249], [-3.818, -16.951, 24.249], [0.802, -14.611, 24.249], [-5.732, -7.2, 24.249], [-5.831, -9.93, 24.249], [-5.93, -12.661, 24.249], [-1.31, -10.321, 24.249], [-1.608, -18.512, 24.249], [-3.422, -6.03, 24.249]]}, "structure_relaxed_by_DFT": {"cell_angstrom": [[-4.72, -5.071, 0.0], [6.434, -10.141, 0.0], [0.0, 0.0, 29.749]], "elements": ["O", "O", "O", "O", "O", "O", "Y", "Y", "Y", "Ta", "Ta", "Ta", "O", "O", "O", "O", "O", "O", "O", "O", "O", "O", "O", "O", "Ta", "Ta", "Ta", "Y", "Y", "Y", "O", "O", "O", "O", "O", "O", "O", "O", "O", "O", "O", "O", "Y", "Y", "Y", "Ta", "Ta", "Ta", "O", "O", "O", "O", "O", "O", "O", "O", "O", "O", "O", "O", "Ta", "Ta", "Ta", "Y", "Y", "Y", "O", "O", "O", "O", "O", "O", "Os", "Os", "Os", "Os", "Os", "Os", "Os", "Os", "Os", "Os", "Os", "Os", "Os", "Os", "Os", "Os", "Os", "Os", "Os", "Os", "Os", "Os", "Os", "Os", "Os", "Os", "Os", "Os", "Os", "Os", "Os", "Os", "Os", "Os", "Os", "Os", "Os", "Os", "Os", "Os", "Os", "Os", "Os", "Os", "Os", "Os", "Os", "Os", "Os", "Os", "Os", "Os"], "positions_angstrom": [[-1.434, -8.698, 5.5], [-2.006, -3.627, 5.5], [3.857, -8.698, 5.5], [0.503, -6.514, 5.5], [-0.068, -1.444, 5.5], [1.075, -11.585, 5.5], [1.894, -5.071, 6.436], [-3.397, -5.071, 6.436], [2.466, -10.142, 6.436], [-0.466, -7.606, 6.614], [-1.037, -2.536, 6.614], [4.826, -7.606, 6.614], [0.927, -8.824, 7.355], [0.355, -3.753, 7.355], [1.498, -13.894, 7.355], [-1.858, -6.388, 7.354], [4.005, -11.459, 7.354], [3.434, -6.388, 7.354], [0.199, -1.368, 8.155], [1.342, -11.51, 8.155], [0.771, -6.439, 8.155], [-1.702, -8.773, 8.156], [-2.273, -3.702, 8.156], [3.59, -8.773, 8.156], [1.609, -2.535, 8.85], [2.752, -12.676, 8.85], [2.18, -7.606, 8.85], [-0.18, -10.141, 9.198], [-0.751, -5.071, 9.198], [5.112, -10.141, 9.198], [-2.448, -6.348, 10.042], [3.414, -11.418, 10.042], [2.843, -6.348, 10.042], [0.946, -3.794, 10.042], [2.089, -13.935, 10.042], [1.518, -8.864, 10.042], [-1.117, -8.862, 11.01], [-1.722, -3.803, 10.95], [4.169, -8.856, 10.947], [0.188, -6.35, 11.007], [-0.381, -1.283, 10.95], [0.796, -11.408, 10.946], [1.894, -5.069, 11.784], [-3.396, -5.097, 11.793], [2.466, -10.115, 11.793], [-0.464, -7.605, 12.203], [-1.058, -2.537, 12.137], [4.85, -7.603, 12.132], [0.99, -8.699, 12.928], [0.382, -3.693, 12.778], [1.547, -13.826, 12.851], [-1.918, -6.511, 12.926], [3.959, -11.525, 12.859], [3.415, -6.44, 12.772], [0.176, -1.304, 13.59], [1.389, -11.379, 13.59], [0.824, -6.305, 13.687], [-1.75, -8.899, 13.702], [-2.319, -3.832, 13.588], [3.617, -8.834, 13.585], [1.458, -2.66, 14.28], [2.748, -12.678, 14.223], [2.34, -7.473, 14.267], [-0.023, -9.978, 14.768], [-0.899, -5.225, 14.755], [5.109, -10.146, 14.752], [-2.414, -6.713, 15.564], [3.812, -11.846, 15.506], [3.549, -6.656, 15.444], [0.235, -3.479, 15.444], [1.678, -13.519, 15.496], [1.49, -8.468, 15.562], [-0.729, -14.481, 17.737], [-0.813, -17.157, 17.649], [-2.824, -10.169, 17.718], [-2.957, -12.974, 17.707], [-3.049, -15.628, 17.735], [-3.125, -18.413, 17.655], [-4.928, -5.856, 17.735], [-5.006, -8.614, 17.621], [-5.083, -11.349, 17.727], [-5.278, -14.077, 17.729], [-0.646, -11.742, 17.627], [-7.344, -9.775, 17.731], [-2.686, -7.389, 17.714], [-1.401, -13.06, 19.83], [-1.498, -15.79, 19.831], [-3.512, -8.769, 19.79], [-3.62, -11.489, 19.837], [-3.716, -14.247, 19.838], [-3.82, -16.958, 19.799], [0.809, -14.629, 19.833], [-5.721, -7.208, 19.812], [-5.82, -9.933, 19.816], [-5.917, -12.67, 19.863], [-1.299, -10.333, 19.818], [-1.598, -18.516, 19.796], [-3.416, -6.023, 19.848], [-0.709, -14.478, 21.998], [-0.808, -17.208, 21.998], [-2.821, -10.187, 21.998], [-2.92, -12.917, 21.998], [-3.02, -15.648, 21.998], [-3.119, -18.378, 21.998], [-4.933, -5.897, 21.998], [-5.032, -8.627, 21.998], [-5.131, -11.357, 21.998], [-5.23, -14.088, 21.998], [-0.61, -11.747, 21.998], [-7.342, -9.797, 21.998], [-2.722, -7.457, 21.998], [-1.413, -13.047, 24.154], [-1.512, -15.778, 24.154], [-3.525, -8.757, 24.154], [-3.624, -11.487, 24.154], [-3.723, -14.218, 24.154], [-3.823, -16.948, 24.154], [0.798, -14.608, 24.154], [-5.736, -7.197, 24.154], [-5.835, -9.927, 24.154], [-5.934, -12.657, 24.154], [-1.314, -10.317, 24.154], [-1.612, -18.508, 24.154], [-3.426, -6.027, 24.154]]}, "run_times": ["search of a film's placings with PET-MAD (124 atoms): 105 s on 16 vCPUs (AMD EPYC).", "r²SCAN+rVV10 relaxation of a slab, 5 runs (52 to 124 atoms): 39 to 828 s each on 16 vCPUs (AMD EPYC, Intel Xeon).", "r²SCAN+rVV10 levels of a slab (124 atoms): 62 s on 16 vCPUs (AMD EPYC)."]}